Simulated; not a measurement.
{"property": "binding energies and charge levels of a defect pair", "host": "rock-salt MgO", "formula": "MgO", "space_group": "Fm-3m", "defect": "F on a site of O next to Na on a site of Mg", "symbol": "F_O–Na_Mg", "method": "The defects' values and the gaps are calculated by DFT, and not measured. The main ones are the hybrid HSE06's, with PBE0's and r²SCAN's beside them where those were obtained. The program is the DFT code (and for some runs version 0.2.0), a plane-wave PAW code, at 420 eV, with one mean-value k-point in each supercell. In every functional the cell is held at r²SCAN's lattice, and the host's sites and the distances between them are r²SCAN's. At each charge r²SCAN relaxed many starts in the small cell (sites, bonds made or broken, spins and random moves), and the best of those in the main cell. HSE06 then relaxed the best few at the charges that might be stable, with further starts where a carrier might settle on one atom. PBE0, whose gap is wider, relaxed HSE06's lowest states again. Charged cells have Kumagai and Oba's correction (Phys. Rev. B 89, 195205), by our own code, with the static permittivity. Band edges are the perfect crystal's in the same functional, a hybrid's from a coarse mesh plus r²SCAN's change to a fine one, and they aren't shifted to the measured gap. As a check of the size, r²SCAN's lowest structures were relaxed again in the large cell. There is no spin–orbit coupling, dispersion term or vibrational energy. Each run's spin is collinear and fixed. Open shells with no net spin were tried only on dangling bonds in a covalent crystal, or where some moments had turned over by themselves. Holes on separate anions were mostly tried only with parallel spins, so their net spin is undecided.", "known_error": "Against 60 measured levels of pairs, most of them in Si and none a deep one in an oxide, this method's HSE06 missed by 0.09 eV on average and by at most 0.42, so close levels or spins may be in the wrong order, and 14 of the 60 came out metastable or at or beyond a band's edge. Against 18 measured binding energies HSE06 missed by 0.21 eV on average and by at most 0.74, nearly always binding too strongly. Other functionals' values weren't checked against measurements. Levels in wide-gap oxides and nitrides are probably less sure, since they move with the share of exact exchange. The large cell moved about 95% of r²SCAN's levels and bindings by 0.09 eV or less, though it tends to move a layered host's further. Searching 61 defects again, with three times the random moves, found a lower state in HSE06 for 5 of them, by 0.2 to 0.5 eV, and at 7 of 183 stable charges.", "definitions": "The two parts are nearest neighbours of their kinds of site, and an interstitial lies beside its partner or on an atom beside it. A binding energy is the separate parts' energy less the pair's, so it's positive where they attract. At a fixed charge the parts share it in the cheapest way that their counted states allow, which may leave a hole (h⁺) or an electron (e⁻) to the crystal. At a given Fermi level each has its own stable charge, and electrons come and go at that level. A neutral defect is the lowest of its neutral state and its charged ones with their carriers given to the crystal, at the band's edge or self-trapped. Each charge has the lowest sites, shape and spin that were found for it, so a level may join states on unlike sites. Levels are thermodynamic. Stable charges, structures and unlabelled values are HSE06's. A level at or just beyond an edge is of a localised state, and may lie inside the real gap, above all where HSE06's is too narrow. Another functional's values are for the same charges, from its own valence band, and may lie outside its own gap. They're left out where no such state was obtained in it, or its lowest isn't counted. A state isn't counted if a carrier has over 30% of its weight spread on the far half of the atoms, so shallow, hydrogen-like levels are missing, and such a donor or acceptor shows as charged across the gap. Nor is one in which the host breaks down at an extreme charge, by joining its anions with more holes than the parts bring or by further atoms leaving their sites, though most that have a milder charge's shape do count, as do most pairs with v_O at +2. Such states weren't searched in full. A state's energy is its cell's less the perfect cell's, with its electrons exchanged at the valence band's top and no reservoir for its atoms. Its nearest atoms are in Å from its middle. An atom's moment is the spin in its share of the cell, which can be a neighbour's dangling bond's. A small v is a vacancy.", "notes_with_values_in_HSE06_unless_they_name_another_method": [], "band_gap_eV": {"HSE06": 6.54, "PBE0": 7.28, "r2SCAN": 5.68}, "binding_energies": {"at_fixed_charge": [{"reaction": "F_O(+1) + Na_Mg(-1) → F_O–Na_Mg(0)", "binding_eV": {"HSE06": 0.78, "PBE0": 0.78, "r2SCAN": 0.79, "r2SCAN_in_the_large_cell": 0.77}}], "by_fermi_level_in_HSE06": [{"fermi_level": "the valence band's top", "reaction": "F_O(+1) + Na_Mg(0) + e⁻ → F_O–Na_Mg(0)", "binding_eV": {"HSE06": 0.49}}, {"fermi_level": "mid-gap", "reaction": "F_O(+1) + Na_Mg(-1) → F_O–Na_Mg(0)", "binding_eV": {"HSE06": 0.78}}, {"fermi_level": "the conduction band's bottom", "reaction": "F_O(+1) + Na_Mg(-1) → F_O–Na_Mg(0)", "binding_eV": {"HSE06": 0.78}}], "between_neutral_defects_in_HSE06": {"binding_eV": {"HSE06": 7.04}, "with_their_carriers_in_the_crystal": ["F_O(+1)"]}, "further_apart_in_r2SCAN": {"charge": 0, "about": "Some pairings beyond nearest neighbours, on the nearest pair's kinds of site, each relaxed once at its spin, with no search. A negative energy means that it's bound more strongly.", "pairings": [{"sites_apart_Å": 3.64, "energy_above_the_nearest_pair_eV": {"r2SCAN": 0.44}}, {"sites_apart_Å": 4.7, "energy_above_the_nearest_pair_eV": {"r2SCAN": 0.38}}]}}, "stable_charges_in_HSE06": [0], "charge_transition_levels": [], "parts_alone": {"F_O": {"stable_charges_in_HSE06": [1], "charge_transition_levels": [], "levels_at_or_just_beyond_an_edge_in_HSE06": [{"transition": "(+1/-1)", "above_valence_band_eV": {"HSE06": 6.85, "PBE0": 7.25, "r2SCAN": 6.15, "r2SCAN_in_the_large_cell": 6.15}, "below_conduction_band_in_HSE06_eV": -0.31, "below_conduction_band_in_PBE0_eV": 0.03}]}, "Na_Mg": {"stable_charges_in_HSE06": [0, -1], "charge_transition_levels": [{"transition": "(0/-1)", "above_valence_band_eV": {"HSE06": 0.28, "PBE0": 0.64}, "below_conduction_band_in_HSE06_eV": 6.26}]}}, "states": [{"method": "HSE06", "charge": 2, "stable_for_fermi_levels_eV": null, "net_spin_μB": 2, "structure": "One F lies on a 6-fold site of O, with 5 Mg at 2.10 to 2.24 Å and 1 Na at 2.18 Å. One Na lies on a 6-fold site of Mg, with 1 F at 2.18 Å and 5 O at 2.18 to 2.25 Å. Those two atoms are 2.18 Å apart. Its largest moments, in μB, are 0.59 on O, 0.51 on O, 0.29 on O and 0.10 on O.", "energy_eV": {"HSE06": 199.109}, "of_which_Kumagai_Oba_correction_eV": 0.599}, {"method": "HSE06", "charge": 1, "stable_for_fermi_levels_eV": null, "net_spin_μB": 1, "structure": "One F lies on a 6-fold site of O, with 5 Mg at 2.08 to 2.22 Å and 1 Na at 2.17 Å. One Na lies on a 6-fold site of Mg, with 1 F at 2.17 Å and 5 O at 2.20 to 2.21 Å. Those two atoms are 2.17 Å apart. Its largest moments, in μB, are 0.64 on O.", "energy_eV": {"HSE06": 198.658}, "of_which_Kumagai_Oba_correction_eV": 0.145}, {"method": "HSE06", "charge": 0, "stable_for_fermi_levels_eV": [0.0, 6.54], "net_spin_μB": 0, "structure": "One F lies on a 6-fold site of O, with 5 Mg at 2.09 to 2.22 Å and 1 Na at 2.22 Å. One Na lies on a 6-fold site of Mg, with 5 O at 2.20 to 2.21 Å and 1 F at 2.22 Å. Those two atoms are 2.22 Å apart.", "energy_eV": {"HSE06": 198.605}, "of_which_Kumagai_Oba_correction_eV": 0, "nearest_atoms": ["F 1.11 0.00 0.00", "Na -1.11 0.00 0.00", "Mg 3.20 0.00 0.00", "O -3.31 0.00 0.00", "O -1.07 0.00 -2.21", "O -1.07 -2.21 0.00", "O -1.07 2.21 0.00", "O -1.07 0.00 2.21", "Mg 0.99 -2.21 0.00", "Mg 0.98 0.00 2.22", "Mg 0.99 0.00 -2.21", "Mg 0.99 2.22 0.00", "O 3.09 -2.08 0.00", "O 3.09 0.00 2.09", "O 3.09 0.00 -2.08", "O 3.09 2.09 0.00", "Mg -3.18 0.00 -2.09", "Mg -3.18 -2.08 0.00", "Mg -3.18 0.00 2.08", "Mg -3.18 2.09 0.00", "O 1.01 -2.08 2.08"]}], "search": {"charges_tried": [-2, -1, 0, 1, 2], "r2SCAN_relaxations_in_the_small_cell": 186, "r2SCAN_relaxations_in_the_main_cell": 7, "HSE06_relaxations": 9}, "host_crystal": {"lattice": "relaxed in r²SCAN", "primitive_cell_Å": ["2.1022 -2.1022 0.0000", "-2.1022 0.0000 -2.1022", "2.1022 2.1022 0.0000"], "atoms_Å": ["Mg 0.0000 0.0000 0.0000", "O 2.1022 0.0000 0.0000"], "static_permittivity_in_r2SCAN_xx_yy_zz": [9.8, 9.8, 9.8], "supercells": {"small": {"atoms": 78, "nearest_image_Å": 9.9}, "main": {"atoms": 160, "nearest_image_Å": 12.6, "matrix": [[1, 4, 5], [-1, -2, 3], [3, -2, -1]], "k_point": [0.23, -0.23, -0.25]}, "large": {"atoms": 350, "nearest_image_Å": 16}}}, "run_times": ["search of many r²SCAN relaxations, four at a time, in the small cell, 8 runs (78 atoms): 424 to 764 s each on 16 vCPUs (AMD EPYC, Intel Xeon).", "r²SCAN relaxation, in the main cell, 11 runs: 40 to 121 s each on 8 vCPUs (AMD EPYC).", "HSE06 band edges, in the primitive cell (2 atoms): 10 s on 32 vCPUs (AMD EPYC).", "r²SCAN band edges, in the primitive cell, 2 runs (2 atoms): 6 to 21 s each on 32 vCPUs (AMD EPYC).", "HSE06 relaxation, in the main cell, 10 runs: 5 to 32 s each on one H100.", "r²SCAN relaxation, in the large cell, 2 runs: 5 to 6 s each on one H100.", "PBE0 relaxation, in the main cell, 3 runs: 5 to 12 s each on one H100.", "PBE0 band edges, in the primitive cell (2 atoms): 7 s on 32 vCPUs (AMD EPYC)."]}